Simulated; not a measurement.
{"formula": "MnPd6Zn3", "space_group": "P2_1/m", "property": "altermagnetism and spin splitting", "method": {"name": "r²SCAN", "program": "dft", "known_error": "Its classing of a given order agreed with a second analysis for all 137 antiferromagnets in our tests, so it is as sure as the calculated order and structure."}, "notes": ["In the calculated order, spins are opposed in all of the Mn–Mn pairs at 2.96 Å and in none at 4.08 Å. The real crystal's pattern can be another.", "The remaining notes are on the crystal's structure and ground state.", "r²SCAN can give a metal moments that are too large, or that the real one lacks, and can choose the wrong order."], "structure": {"cell": {"a": 8.012, "b": 4.079, "c": 8.86, "beta": 97.66}, "sites": [["Mn", "2e", 0.0538, 0.25, 0.3956], ["Pd", "2e", 0.1663, 0.25, 0.7094], ["Pd", "2e", 0.3684, 0.25, 0.3101], ["Pd", "2e", 0.5403, 0.25, 0.8991], ["Pd", "2e", 0.7378, 0.25, 0.4862], ["Pd", "2e", 0.85, 0.25, 0.789], ["Pd", "2e", 0.936, 0.25, 0.0954], ["Zn", "2e", 0.2449, 0.25, 0.0197], ["Zn", "2e", 0.4517, 0.25, 0.6031], ["Zn", "2e", 0.6489, 0.25, 0.191]], "relaxed_in": "r²SCAN", "starting_structure": "a calculated one from the Alexandria database"}, "values": {"is_altermagnet": false, "largest_spin_moment_within_a_sphere_μB": 4.21}, "ground_state": {"method": "r²SCAN", "program": "dft", "energy_above_hull_meV_per_atom": 6, "magnetic_order": "antiferromagnetic"}, "notes_on_the_results": {"notes": ["It isn't an altermagnet, since an inversion takes one spin's atoms to the other's, which makes the two spins' bands the same at every k-point. None of the orders that were searched is one."]}}